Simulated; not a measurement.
{"formula": "Au2SnS3", "space_group": "Cmc2_1", "property": "effective masses", "method": {"name": "r²SCAN+rVV10 without spin–orbit coupling or phonons, as the bare bands' conductivity masses, averaged over each edge's carriers at 300 K", "program": "The DFT code and BoltzTraP2 26.3.1", "known_error": "In our tests against HSE06 with spin–orbit coupling, r²SCAN's mean masses were 8% off for the electrons of 12 semiconductors and 13% off for the holes of nine, which were mostly too light."}, "notes": ["The layers lie in the bc plane.", "A carrier's mass is the harmonic mean over directions.", "The distance to the next band is the least at one k-point, among the states within 0.1 eV of the edge.", "Spin–orbit coupling on its heavy atoms can change the masses markedly.", "Coordinates of k are in the reciprocal axes of the conventional cell.", "The remaining notes are on the crystal's structure and ground state.", "The gap in r²SCAN+rVV10 is typically 20 to 30% too narrow, by our tests."], "caution": "The crystal's structure or ground state is in some doubt; see the notes after the results.", "structure": {"cell": {"a": 11.494, "b": 8.135, "c": 6.391}, "sites": [["Au", "8b", 0.1495, 0.0057, 0], ["Sn", "4a", 0, 0.3532, 0.3381], ["S", "4a", 0, 0.3658, 0.7202], ["S", "8b", 0.1757, 0.2013, 0.2564]], "relaxed_in": "r²SCAN+rVV10", "starting_structure": "a calculated one from the Alexandria database"}, "values": {"electron_mass_mₑ": 0.52, "electron_masses_by_direction_mₑ": {"along b": 0.42, "along c": 0.47, "along a": 0.79}, "electron_mass_within_layers_mₑ": 0.44, "electron_density_of_states_mass_mₑ": 0.93, "effective_density_of_conduction_states_at_300_K_per_cm3": 2.3e+19, "conduction_bottom_at": "near k = (0, 0.17, 0)", "distance_to_the_next_conduction_band_eV": 0.21, "hole_mass_mₑ": 0.87, "hole_masses_by_direction_mₑ": {"along c": 0.59, "along a": 0.89, "along b": 1.6}, "hole_mass_within_layers_mₑ": 0.86, "hole_density_of_states_mass_mₑ": 0.91, "effective_density_of_valence_states_at_300_K_per_cm3": 2.2e+19, "valence_top_at": "Γ", "distance_to_the_next_valence_band_eV": 0.61}, "ground_state": {"method": "r²SCAN+rVV10", "program": "dft", "energy_above_hull_meV_per_atom": 94, "magnetic_order": "none"}, "notes_on_the_results": {"notes": ["The remaining notes are on the crystal's structure and ground state.", "The crystal's relaxation moved far from the starting structure.", "Learned potentials relaxed some other structures of this formula and put them higher, and DFT didn't calculate them, so one may still be lower."]}, "run_times": {"this_property": ["r²SCAN+rVV10 single point with band energies, 6 runs (12 atoms, 36 k-points): from 13 s (bands at 39 k-points) to 28 s (bands at 320 k-points) on 16 vCPUs (AMD EPYC), summing to 2.4 min.", "r²SCAN+rVV10 single point with band energies (12 atoms, 36 k-points, bands at 1 k-point): 11 s on 4 vCPUs (AMD EPYC).", "BoltzTraP2, band interpolation and Boltzmann transport (12 atoms, 4 bands, 625 irreducible k-points): 14 s on 4 vCPUs (AMD EPYC).", "Together these used 40 vCPU-minutes."]}}